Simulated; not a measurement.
{"formula": "ZrOS", "space_group": "P2_13", "property": "point defect", "of": {"defect": "Nb on Zr's site"}, "method": {"name": "r²SCAN supercell at one k-point, searched from several starting structures in PBEsol, relaxed in VASP, given its energies by single points in our DFT code, corrected for its size, and set against HSE06's band edges", "program": "VASP 6.6.1 for the supercells' structures, with our DFT code for their energies, our DFT code for the band edges and the permittivity, and pydefect 0.10.1 for the correction", "known_error": "Twenty donors' levels were 0.15 eV from measured ones on average, but the seven deeper than 0.1 eV were 0.4 off and the worst 1.4; formation energies were 0.5 eV off for Schottky and Frenkel pairs, nearly all in halides, and a like calculation of neutral oxygen vacancies was 0.8 eV off. All those tests but the oxygen vacancies' had VASP's energies for the supercells, and not our DFT code's. The cells weren't relaxed again in our DFT code, which would usually change the energies only slightly. A capture's relaxation and emission peak are more sensitive to that."}, "notes": ["Charges from +1 to −1 were calculated, in a supercell of 48 atoms whose images lie 9.9 Å apart. There, at one mean-value k-point, away from Γ, VASP relaxed ten defect structures with PBEsol, and then, with r²SCAN, the best at each charge that the defect held. A relaxation stops, often at its first step in the second functional, once it is predicted to gain under 4 meV more in the first or 8 meV in the second, and that gain is counted. One that runs out of steps may have up to 50 meV left. The size correction (after Kumagai and Oba) uses a static permittivity of 16.9.", "Where Nb has a partly filled d or f shell, its levels are less sure, since r²SCAN misplaces such a shell.", "Each charge's spin was chosen at a k-point that splits degenerate levels, and in PBEsol unless another came close there, so a higher one may be the true one. Only the nearest neighbours are listed, so longer bonds may be left out. HSE06 often makes so wide a gap too narrow, by a few tenths of an eV or, in the widest, by over 2 eV, so levels may lie further from one edge or both than is given, and one just inside the true gap may be missed. The edges' error also passes into the formation energies of charged states, and of those with a shallow or localised carrier.", "The remaining notes are on the crystal's structure and ground state.", "The gap in r²SCAN is typically 20 to 30% too narrow, by our tests."], "values": {"host_band_gap_eV": 3.54, "stable_charges": [1, 0, -1], "transition_levels": [{"charges": "+1/0", "above_valence_band_eV": 2.32, "below_conduction_band_eV": 1.22}, {"charges": "0/-1", "above_valence_band_eV": 2.67, "below_conduction_band_eV": 0.87}], "formation_energy_with_fermi_level_at_valence_band_top_eV": {"+1": -1.03, "0": 1.29, "-1": 3.96}, "formation_energy_with_fermi_level_in_mid_gap_eV": 0.74, "growth_for_these_energies": {"favours_the_defect": "most", "chemical_potentials_from_elements_at_0_K_eV": {"Nb": -2.5, "Zr": -4.42}, "in_equilibrium_with": ["solid ZrO₂ from the Materials Project", "solid NbS₂ from the Materials Project"]}, "unpaired_electrons": {"+1": 0, "0": 1, "-1": 2}, "capture_of_a_carrier": {"charge_before": 0, "captures": "hole", "zero_phonon_line_eV": 2.32, "relaxation_energy_eV": 0.48, "mean_phonon_energy_meV": 60, "huang_rhys_factor": null, "classical_barrier_to_nonradiative_capture_eV": null, "emission_peak_if_radiative_eV": 1.84, "emission_width_at_300_K_eV": 0.44}}, "structure": {"cell": {"a": 5.723}, "sites": [["Zr", "4a", 0.3213, 0.3213, 0.3213], ["O", "4a", 0.905, 0.905, 0.905], ["S", "4a", 0.5821, 0.5821, 0.5821]], "relaxed_in": "r²SCAN", "starting_structure": "a measured one from the Crystallography Open Database"}, "ground_state": {"method": "r²SCAN", "program": "our DFT code", "energy_above_hull_meV_per_atom": 0, "magnetic_order": "none"}, "notes_on_the_results": {"notes": ["Aligned by the mean electrostatic potential, HSE06's valence-band top lies 0.42 eV below r²SCAN's, and its conduction-band bottom 0.27 eV above r²SCAN's, whose gap is 2.85 eV with the supercell's settings. Unless it is said below, a deep level stays put while those edges move, so its depth changes by that edge's shift.", "The formation energies and levels are from single points in our DFT code with r²SCAN, at the same k-point, on the structures that VASP relaxed: the perfect cell's and the defect's at charges of +1, 0 and −1. The elements' energies are our DFT code's too, as the chemical potentials are. The structures, the spins, the orbitals that decide which states count and the relaxation that follows a capture are VASP's. So are r²SCAN's own gap and band edges above.", "At a charge of +1, it has 3 O at 2.01 Å and 4 S at 2.50 to 2.68 Å, where Zr had 3 O at 2.09 Å and 4 S at 2.59 to 2.74 Å. At a charge of 0, with one unpaired electron and 89% of the atoms' spin on one Nb, it has 3 O at 2.08 to 2.12 Å and 4 S at 2.56 to 2.69 Å, where Zr had 3 O at 2.09 Å and 4 S at 2.59 to 2.74 Å. At a charge of −1, with two unpaired electrons and 88% of the atoms' spin on one Nb, it has 3 O at 2.19 Å and 4 S at 2.66 Å, where Zr had 3 O at 2.09 Å and 4 S at 2.59 to 2.74 Å.", "At a charge of 0 the defect can capture a hole from the valence-band top, which frees 2.32 eV. The atoms then move, by 1.4 amu^½ Å in mass-weighted distance, and give 0.48 eV to phonons, so the emission peaks at 1.84 eV. Of that relaxation, 0.17 eV is the correction for the cell's size, mostly for the ions' polarisation beyond it. The motion and its forces are only those within the cell. By the forces that set off that motion, the phonons' mean energy is 60 meV. That makes the band 0.40 eV wide at half its height in the cold, and 0.44 eV at 300 K. The classical barrier to capture and the Huang–Rhys factor are too sensitive to the small forces that were left on the initial structure to be given. Any error in HSE06's gap passes into these energies. Stiff modes rule the phonons' mean energy, so a Huang–Rhys factor made from it would be a lower bound. In our tests in GaN, this method's emission peaks were 0.15 to 0.9 eV too low.", "O₂ is taken as no richer than at 1000 K and 1 bar, and all else is at 0 K. With the Fermi level less than 1.03 eV above the valence-band top its energy is below zero, so it would form until it had pushed the Fermi level back.", "The remaining notes are on the crystal's structure and ground state.", "An estimate puts this formula's other structure higher. It rests on a stored DFT result in our DFT code's r²SCAN+rVV10, shifted by a fit to the scale of our DFT code's r²SCAN. Only the shift depends on a structure that a learned potential relaxed."]}, "run_times": {"this_property": ["Our DFT code, r²SCAN single point, 5 runs: from 7 s (12 atoms, 54 k-points) to 24 s (48 atoms, 1 k-point, spin-polarised) on 4 vCPUs, summing to 70 s.", "Our DFT code, HSE06 single point with band energies (12 atoms, 54 k-points, bands at 3 k-points): 35 s on 16 vCPUs (AMD EPYC).", "Our DFT code, r²SCAN single point with band energies (12 atoms, 5×5×5 k-mesh, bands at 4 k-points): 8 s on 4 vCPUs (AMD EPYC).", "Our DFT code, r²SCAN DFPT Γ-point phonons, permittivity and Born charges with their ground state (12 atoms, 54 k-points, further k-points of its own for the field's response): 15 s on 16 vCPUs (AMD EPYC).", "pydefect, finite-size charge corrections, 12 runs: 2 to 4 s each on 4 vCPUs (Intel Xeon), summing to 28 s.", "Its runs, timed or not, include those on the perfect crystal, and any on an element, but not those behind its hull of competing phases."]}}